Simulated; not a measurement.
{"material": "amorphous Sn₇₇Zn₁₃Mg₁₀ oxide", "family": "amorphous oxide semiconductors", "design": {"base": "Sn", "second": "Zn", "second_percent": 13, "third": "Mg", "third_percent": 10, "fourth": null, "fourth_percent": 0}, "nominal_atomic_percent": {"Mg": 3.61, "O": 63.9, "Sn": 27.8, "Zn": 4.69}, "method": "One cell of this glass, which learned potentials quenched from the melt and DFT then relaxed. One cell's values scatter about the glass's. Springs kept the hot anions from pairing. So fast a quench leaves more disorder than a real glass has, and the composition may really crystallise or unmix. VASP then calculated the cells in r²SCAN+rVV10 at one k-point, without spin. A cell counts as relaxed if no force is over 0.15 eV/Å. A learned potential proposes how the ions follow a strain or a field, and directions in which it slides are pinned. That can leave one cell's modulus a fifth too high. The moduli are Voigt's averages, an upper bound. Neighbours are counted within 1.32 times the cation's usual distance to its three nearest anions, and their means are over the cations. The mean bond length averages each kind of bond's median. The formation energy is from the elements' crystals and molecules, whose runs had their own cutoff and k-meshes, with no correction. The electrons' responses are plain r²SCAN's. ε∞ is from our DFT code, by perturbation theory on a 3×3×3 mesh, with the cells as VASP had relaxed them. The ions' part of κ is VASP's, with Born charges from a finite field at one k-point. The spectrum is VASP's, of independent electrons on a 3×3×3 mesh, with the empty bands raised by HSE06's shift. Tauc's line is fitted where α is 30,000 to 200,000 per cm, and no gap is given where it ends well below the cells' lowest transitions. The index is at 633 nm, from our DFT code's ε∞, with that spectrum's dispersion.", "check_against_measurements": {"summary": "Against measurements on dense films and bulk glasses of oxides and oxynitrides, this method's mean error, and its root-mean-square error in a change, were: density 1% low and 5% (45 cases); Young's modulus 18% low and 21% (29 cases); index 1% high and 3% (34 cases); dielectric constant κ 3% low and 37% (76 cases); Tauc gap 13% low and 23% (31 cases, and 1 with no value). Over amorphous materials of all sorts, they were 1% high and 2% for 50 bond lengths, and 1% high and 13% for 53 coordination numbers. No formation energy or thermal conductivity was compared. Those cases had ε∞ from VASP's finite field at one k-point, so the index and κ with our DFT code's ε∞ haven't been compared with measurements.", "properties": {"density": {"bar": "met", "least_change_taken_as_resolved": "12%"}, "Young's modulus": {"bar": "missed, with an error in a change of 21% (23% among films), against a bar of 11% and 64% for predicting no change", "least_change_taken_as_resolved": "26%"}, "refractive index": {"bar": "missed, with an error in a change of 4.1% among films, against a bar of 3.5% and 19% for predicting no change", "least_change_taken_as_resolved": "7%"}, "dielectric constant κ": {"bar": "missed, with an error in a change of 37% (45% among films), against a bar of 15% and 90% for predicting no change", "least_change_taken_as_resolved": "57%"}, "mean bond length": {"bar": "missed, with an error in a change of 2.7% among films, against a bar of 2% and 22% for predicting no change", "least_change_taken_as_resolved": "4%"}, "mean coordination number": {"bar": "missed, with an error in a change of 13% (15% among films), against a bar of 10% and 69% for predicting no change", "least_change_taken_as_resolved": "17%"}}}, "atoms_in_the_cell": {"Mg": 3, "O": 64, "Sn": 28, "Zn": 5}, "density_g_per_cm3": 6.366, "youngs_modulus_gpa": 119.442, "mean_coordination": 5.611, "mean_bond_length_angstrom": 2.068, "formation_energy_ev_per_atom": -1.8, "static_dielectric_constant": 15.048, "refractive_index": 2.133, "bulk_modulus_gpa": 108.451, "shear_modulus_gpa": 45.365, "electronic_dielectric_constant": 4.299, "hse06_gap_between_levels_at_gamma_ev": 2.102, "failures": [], "structure_from_the_learned_potential": {"cubic_cell_side_angstrom": 10.744, "positions_angstrom": {"Mg": [[8.741, 9.747, 1.601], [2.222, 4.894, 9.271], [2.697, 1.969, 3.843]], "O": [[9.494, 7.975, 0.99], [1.387, 8.774, 10.586], [2.324, 5.834, 3.21], [1.191, 1.187, 6.534], [1.04, 3.735, 10.656], [7.068, 8.815, 1.659], [3.559, 2.379, 5.52], [5.981, 5.01, 6.569], [10.248, 3.093, 2.431], [3.651, 8.151, 7.179], [5.565, 3.526, 0.803], [9.565, 7.933, 8.811], [10.11, 5.564, 4.108], [5.197, 0.666, 0.058], [8.138, 5.502, 1.751], [9.69, 2.313, 5.002], [6.958, 7.936, 9.877], [10.325, 0.161, 1.474], [9.932, 8.641, 3.554], [9.42, 5.538, 9.99], [2.606, 0.319, 8.759], [4.236, 8.449, 9.835], [3.406, 5.424, 5.808], [2.373, 0.827, 0.739], [1.181, 6.588, 8.879], [5.868, 9.854, 4.202], [3.556, 2.836, 10.2], [2.807, 5.825, 0.286], [4.981, 4.086, 3.787], [4.652, 0.115, 6.831], [4.486, 8.847, 1.596], [6.374, 10.14, 8.731], [4.773, 7.523, 4.66], [7.5, 2.832, 2.909], [1.223, 0.491, 3.492], [1.014, 8.987, 7.703], [1.317, 3.515, 4.759], [7.869, 10.66, 0.169], [8.833, 2.991, 10.435], [6.583, 1.946, 5.576], [10.28, 10.133, 5.598], [8.898, 7.884, 6.347], [6.836, 4.901, 9.408], [7.465, 4.919, 4.445], [0.072, 0.854, 9.461], [1.964, 3.025, 8.113], [8.898, 10.581, 8.164], [7.29, 9.945, 6.365], [2.689, 10.005, 5.302], [2.769, 3.062, 2.2], [9.767, 2.8, 7.828], [7.307, 2.184, 8.61], [0.947, 7.41, 5.534], [7.619, 7.571, 4.085], [5.408, 6.256, 2.25], [1.764, 8.617, 2.736], [4.928, 2.578, 7.737], [0.618, 5.13, 6.761], [4.576, 1.326, 3.07], [0.19, 5.873, 1.414], [8.381, 0.148, 3.462], [6.352, 7.469, 7.053], [4.094, 5.224, 8.72], [8.814, 5.493, 7.201]], "Sn": [[4.481, 9.298, 5.597], [7.712, 8.728, 8.15], [5.942, 9.581, 0.015], [2.654, 8.986, 8.853], [10.588, 6.997, 7.292], [8.558, 4.125, 8.706], [10.725, 7.162, 10.4], [4.236, 1.897, 1.227], [1.49, 5.513, 4.975], [6.48, 0.867, 7.318], [3.175, 1.478, 7.213], [0.426, 3.077, 6.503], [9.017, 3.825, 3.89], [5.23, 3.42, 5.637], [1.903, 4.699, 1.599], [8.741, 1.155, 9.754], [10.132, 1.219, 3.231], [1.391, 10.045, 1.474], [8.474, 9.369, 4.866], [6.411, 4.472, 2.395], [5.253, 3.696, 9.465], [4.57, 6.37, 7.191], [9.452, 6.857, 2.678], [5.804, 8.182, 2.983], [1.705, 1.948, 9.919], [7.537, 6.307, 5.868], [0.023, 10.677, 7.55], [1.07, 9.22, 4.518]], "Zn": [[9.886, 4.155, 0.737], [7.69, 6.386, 10.656], [6.418, 1.082, 3.7], [3.74, 7.36, 0.72], [4.146, 5.842, 3.859]]}}, "structure_relaxed_by_dft": {"cubic_cell_side_angstrom": 10.739, "positions_angstrom": {"Mg": [[8.736, 9.745, 1.594], [2.229, 4.895, 9.274], [2.692, 1.961, 3.845]], "O": [[9.474, 7.975, 0.984], [1.368, 8.778, 10.575], [2.316, 5.829, 3.211], [1.201, 1.181, 6.524], [1.03, 3.734, 10.651], [7.057, 8.823, 1.661], [3.55, 2.377, 5.519], [5.975, 5.005, 6.556], [10.252, 3.098, 2.432], [3.649, 8.148, 7.188], [5.562, 3.53, 0.807], [9.558, 7.93, 8.799], [10.108, 5.563, 4.099], [5.198, 0.668, 0.07], [8.139, 5.496, 1.746], [9.684, 2.312, 5.005], [6.955, 7.932, 9.871], [10.319, 0.169, 1.464], [9.928, 8.642, 3.542], [9.423, 5.539, 9.974], [2.609, 0.311, 8.759], [4.226, 8.442, 9.848], [3.394, 5.42, 5.814], [2.376, 0.824, 0.743], [1.202, 6.605, 8.876], [5.868, 9.845, 4.207], [3.552, 2.832, 10.193], [2.831, 5.797, 0.295], [4.982, 4.086, 3.782], [4.65, 0.119, 6.82], [4.464, 8.85, 1.613], [6.35, 10.134, 8.723], [4.781, 7.504, 4.669], [7.504, 2.833, 2.9], [1.221, 0.493, 3.494], [1.009, 8.985, 7.688], [1.316, 3.512, 4.761], [7.861, 10.653, 0.162], [8.837, 2.991, 10.43], [6.587, 1.946, 5.572], [10.268, 10.135, 5.59], [8.903, 7.867, 6.33], [6.834, 4.897, 9.405], [7.464, 4.917, 4.437], [0.074, 0.848, 9.451], [1.964, 3.025, 8.109], [8.888, 10.566, 8.164], [7.288, 9.939, 6.362], [2.711, 9.995, 5.263], [2.762, 3.061, 2.202], [9.759, 2.789, 7.819], [7.307, 2.182, 8.605], [0.952, 7.414, 5.528], [7.614, 7.561, 4.075], [5.41, 6.26, 2.238], [1.757, 8.601, 2.732], [4.926, 2.573, 7.74], [0.608, 5.135, 6.765], [4.578, 1.324, 3.072], [0.191, 5.886, 1.415], [8.374, 0.149, 3.46], [6.348, 7.469, 7.052], [4.1, 5.22, 8.721], [8.798, 5.47, 7.185]], "Sn": [[4.491, 9.283, 5.606], [7.703, 8.726, 8.15], [5.931, 9.575, 0.012], [2.645, 8.975, 8.858], [10.597, 7.009, 7.284], [8.557, 4.123, 8.702], [10.712, 7.163, 10.392], [4.23, 1.903, 1.231], [1.484, 5.511, 4.978], [6.476, 0.866, 7.314], [3.176, 1.476, 7.216], [0.437, 3.077, 6.51], [9.017, 3.823, 3.89], [5.224, 3.411, 5.63], [1.888, 4.694, 1.601], [8.745, 1.155, 9.747], [10.125, 1.22, 3.227], [1.393, 10.036, 1.475], [8.467, 9.36, 4.86], [6.41, 4.476, 2.396], [5.254, 3.687, 9.465], [4.567, 6.363, 7.187], [9.44, 6.859, 2.676], [5.791, 8.184, 2.983], [1.7, 1.948, 9.92], [7.531, 6.302, 5.864], [0.018, 10.676, 7.536], [1.072, 9.22, 4.515]], "Zn": [[9.864, 4.166, 0.748], [7.675, 6.379, 10.649], [6.427, 1.078, 3.689], [3.755, 7.337, 0.733], [4.139, 5.839, 3.85]]}}, "run_times": ["r²SCAN response to a field in our DFT code, 4 runs (100 to 102 atoms): 28 to 35 s each on one H100."]}